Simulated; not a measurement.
{"material": "Au(001) on VB(101) (CrB structure)", "family": "metal films on borides", "design": {"metal": "Au(001)", "substrate": "VB(101)"}, "interface": "Au(001) on VB(101) (CrB structure)", "metal_structure": "fcc", "model": "A clean film on a clean face, at 0 K. It is strained to a common cell with at least six of its atoms to a layer, and never to a smaller one or a multiple of that, even where the two lattices match, so it usually meets the face at many different sites. The work of adhesion is the work to part them, or twice the metal's surface energy if that is less. The contact angle follows from it by the Young–Dupré equation.", "method": "r²SCAN+rVV10 with PAW at 450 eV, in the DFT code. The learned potential PET-MAD searched for the face's reconstruction and the film's placing, and DFT relaxed the lowest that it found, with the ceramic's lower half held and the film's outer layers rigid. There is no dipole correction. Each material's crystal and surface energy, and an insulator's band edges, were calculated once beforehand, and aren't among this design's timed runs.", "check_against_measurements": {"summary": "The work of adhesion was compared with published wetting, mostly read at second hand (Samsonov 1973, Passerone 2006 and 2007, and others). Nearly all is of liquid drops, whose works were divided by 0.78, the median ratio of the liquids' measured tensions to the calculated surface energies. On 18 pairs, changes were 1.21 J/m² off, against 1.36 for predicting none. All 18 were calculated to wet fully, though 13 were measured at over 90°, perhaps on oxidised faces. Each value is then twice the metal's surface energy, whatever the substrate. With one disputed pair, Cu on TiB₂, the method is no better than predicting no change. The height is unchecked. Those pairs are all on TiB₂, ZrB₂ and HfB₂, so the other borides are unchecked, as are films of Sb, Bi and compounds.", "properties": {"work of adhesion": {"bar": "missed, with an error in a change of 1.21 J/m² where at most 0.45 was allowed, and 55% of signs right where 80% were needed", "least_change_taken_as_resolved": "1.3 J/m²"}}}, "caution": "Some of these results are doubtful; see the notes after them.", "work_of_adhesion_J_per_m2": 2.79, "work_to_part_J_per_m2": 2.89, "work_to_part_before_sides_relax_J_per_m2": 3.41, "work_to_part_by_PET_MAD_J_per_m2": 2.46, "given_back_as_sides_relax_J_per_m2": {"film": 0.44, "ceramic": 0.08}, "contact_angle_degrees": 0, "metal_surface_energy_J_per_m2": 1.39, "ceramic_surface_energy_mean_of_both_faces_J_per_m2": 3.91, "first_layer_above_highest_ceramic_atom_angstrom": 1.76, "first_layer_to_nearest_ceramic_atom": {"Au–V": {"least_angstrom": 2.6, "mean_angstrom": 2.75, "film_atoms": 12, "film_atoms_near_the_least": 11, "near_means_within_angstrom": 0.35}, "Au–B": {"least_angstrom": 2.09, "mean_angstrom": 2.46, "film_atoms": 12, "film_atoms_near_the_least": 7, "near_means_within_angstrom": 0.35}}, "in_the_top_angstrom_of_a_cell_of_the_bare_face": "4 B and 2 V", "area_angstrom2": 101.4, "film_principal_strains": [0.0399, -0.0334], "angle_as_laid_between_film_shortest_in_plane_bond_and_face_shortest_repeat_degrees": 28.4, "k_mesh": [3, 2, 1], "crystals": ["VB is indexed in Cmcm, with a = 3.025 Å, b = 7.993 Å, c = 2.954 Å, as DFT relaxed it. It started from the Crystallography Open Database's entry 2107291, which PET-MAD relaxed first."], "structure_relaxed_by_PET_MAD": {"cell_angstrom": [[4.228, 7.993, 0.0], [-8.457, 7.993, 0.0], [0.0, 0.0, 26.704]], "elements": ["V", "V", "V", "V", "V", "V", "B", "B", "B", "B", "B", "B", "V", "V", "V", "V", "V", "V", "B", "B", "B", "B", "B", "B", "V", "V", "V", "V", "V", "V", "B", "B", "B", "B", "B", "B", "V", "V", "V", "V", "V", "V", "B", "B", "B", "B", "B", "B", "V", "V", "V", "B", "B", "B", "V", "V", "V", "B", "B", "B", "V", "V", "V", "V", "V", "V", "B", "B", "B", "B", "B", "B", "V", "V", "V", "V", "V", "V", "B", "B", "B", "B", "B", "B", "V", "V", "V", "V", "V", "V", "B", "B", "B", "B", "B", "B", "Au", "Au", "Au", "Au", "Au", "Au", "Au", "Au", "Au", "Au", "Au", "Au", "Au", "Au", "Au", "Au", "Au", "Au", "Au", "Au", "Au", "Au", "Au", "Au", "Au", "Au", "Au", "Au", "Au", "Au", "Au", "Au", "Au", "Au", "Au", "Au", "Au", "Au", "Au", "Au", "Au", "Au", "Au", "Au", "Au", "Au", "Au", "Au"], "positions_angstrom": [[-3.676, 13.201, 5.536], [0.553, 5.207, 5.536], [-3.676, 5.207, 5.536], [-5.79, 6.782, 5.536], [2.667, 6.782, 5.536], [-1.561, 6.782, 5.536], [-7.862, 7.44, 5.5], [0.595, 7.44, 5.5], [-3.634, 7.44, 5.5], [-1.52, 12.542, 5.5], [-5.748, 12.542, 5.5], [-1.52, 4.549, 5.5], [-2.591, 9.149, 6.544], [-6.819, 9.149, 6.544], [1.637, 9.149, 6.544], [-0.477, 10.834, 6.545], [-4.705, 10.834, 6.545], [-0.477, 2.84, 6.545], [-2.584, 11.456, 6.384], [1.644, 3.463, 6.384], [-2.584, 3.463, 6.384], [-0.47, 8.526, 6.384], [-4.698, 8.526, 6.384], [-0.47, 0.533, 6.384], [-1.497, 13.18, 7.592], [2.731, 5.187, 7.592], [-1.497, 5.187, 7.592], [-3.611, 14.796, 7.592], [0.617, 6.803, 7.592], [-3.611, 6.803, 7.592], [-5.718, 7.508, 7.57], [2.738, 7.508, 7.57], [-1.49, 7.508, 7.57], [-3.604, 12.476, 7.57], [0.624, 4.482, 7.57], [-3.604, 4.482, 7.57], [-0.416, 9.174, 8.627], [-4.645, 9.174, 8.627], [-0.416, 1.181, 8.627], [-2.53, 10.809, 8.627], [-6.759, 10.809, 8.627], [-2.53, 2.816, 8.627], [-0.416, 11.488, 8.627], [-4.645, 11.488, 8.627], [-0.416, 3.495, 8.627], [-2.53, 8.496, 8.627], [-6.759, 8.496, 8.627], [1.698, 8.496, 8.627], [-3.557, 13.174, 9.718], [0.669, 5.176, 9.707], [-3.558, 5.174, 9.729], [-7.784, 7.491, 9.725], [0.676, 7.488, 9.703], [-3.56, 7.488, 9.707], [-5.677, 6.814, 9.73], [2.789, 6.817, 9.715], [-1.442, 6.807, 9.706], [-1.441, 12.494, 9.714], [-5.671, 12.498, 9.702], [-1.444, 4.498, 9.713], [-2.478, 9.185, 10.712], [-6.71, 9.184, 10.759], [1.75, 9.18, 10.742], [-0.363, 10.8, 10.747], [-4.592, 10.807, 10.736], [-0.369, 2.803, 10.734], [-2.479, 11.493, 10.759], [1.745, 3.5, 10.751], [-2.481, 3.496, 10.774], [-0.362, 8.49, 10.75], [-4.6, 8.495, 10.76], [-0.366, 0.5, 10.779], [-1.399, 13.163, 11.825], [-5.631, 13.173, 11.788], [-1.391, 5.172, 11.815], [-3.51, 14.816, 11.861], [0.719, 6.812, 11.792], [-3.517, 6.825, 11.802], [-5.639, 7.507, 11.897], [2.83, 7.491, 11.884], [-1.402, 7.481, 11.823], [-3.512, 12.502, 11.867], [0.705, 4.501, 11.847], [-3.519, 4.492, 11.907], [-0.328, 9.118, 12.845], [-4.545, 9.224, 12.81], [-0.348, 1.202, 12.88], [-2.441, 10.77, 12.826], [-6.664, 10.862, 12.831], [-2.454, 2.779, 12.856], [-0.353, 11.404, 12.8], [-4.568, 11.48, 12.773], [-0.344, 3.446, 12.75], [-2.449, 8.544, 12.695], [-6.694, 8.584, 12.831], [1.771, 8.521, 12.791], [-0.508, 10.86, 14.889], [1.402, 13.174, 14.205], [-0.793, 14.971, 14.205], [-4.44, 15.08, 14.634], [-6.756, 16.866, 14.934], [1.653, 16.439, 14.792], [-0.186, 18.958, 14.856], [-2.558, 17.256, 14.927], [-4.797, 19.261, 14.867], [-2.574, 12.977, 14.412], [-2.22, 21.077, 14.445], [-4.544, 22.671, 14.35], [-0.388, 8.196, 16.929], [1.195, 10.857, 17.066], [-1.33, 12.374, 17.016], [-4.026, 13.234, 16.892], [-6.385, 14.776, 16.93], [2.578, 13.493, 16.788], [0.201, 14.872, 16.824], [-2.453, 15.712, 17.096], [-4.821, 17.345, 17.023], [1.456, 17.728, 17.096], [-1.243, 18.577, 17.216], [-3.46, 20.19, 17.055], [-0.893, 10.067, 19.154], [0.517, 12.731, 19.154], [-1.95, 14.063, 19.154], [-4.416, 15.396, 19.154], [-6.883, 16.728, 19.154], [1.926, 15.396, 19.154], [-0.54, 16.728, 19.154], [-3.007, 18.06, 19.154], [-5.473, 19.392, 19.154], [-3.359, 11.399, 19.154], [-1.597, 20.724, 19.154], [-4.064, 22.057, 19.154], [-0.364, 8.068, 21.204], [1.045, 10.733, 21.204], [-1.421, 12.065, 21.204], [-3.888, 13.397, 21.204], [-6.354, 14.729, 21.204], [2.455, 13.397, 21.204], [-0.012, 14.729, 21.204], [-2.478, 16.062, 21.204], [-4.945, 17.394, 21.204], [1.398, 17.394, 21.204], [-1.069, 18.726, 21.204], [-3.535, 20.058, 21.204]]}, "structure_relaxed_by_DFT": {"cell_angstrom": [[4.228, 7.993, 0.0], [-8.457, 7.993, 0.0], [0.0, 0.0, 26.704]], "elements": ["V", "V", "V", "V", "V", "V", "B", "B", "B", "B", "B", "B", "V", "V", "V", "V", "V", "V", "B", "B", "B", "B", "B", "B", "V", "V", "V", "V", "V", "V", "B", "B", "B", "B", "B", "B", "V", "V", "V", "V", "V", "V", "B", "B", "B", "B", "B", "B", "V", "V", "V", "B", "B", "B", "V", "V", "V", "B", "B", "B", "V", "V", "V", "V", "V", "V", "B", "B", "B", "B", "B", "B", "V", "V", "V", "V", "V", "V", "B", "B", "B", "B", "B", "B", "V", "V", "V", "V", "V", "V", "B", "B", "B", "B", "B", "B", "Au", "Au", "Au", "Au", "Au", "Au", "Au", "Au", "Au", "Au", "Au", "Au", "Au", "Au", "Au", "Au", "Au", "Au", "Au", "Au", "Au", "Au", "Au", "Au", "Au", "Au", "Au", "Au", "Au", "Au", "Au", "Au", "Au", "Au", "Au", "Au", "Au", "Au", "Au", "Au", "Au", "Au", "Au", "Au", "Au", "Au", "Au", "Au"], "positions_angstrom": [[-3.676, 13.201, 5.536], [0.553, 5.207, 5.536], [-3.676, 5.207, 5.536], [-5.79, 6.782, 5.536], [2.667, 6.782, 5.536], [-1.561, 6.782, 5.536], [-7.862, 7.44, 5.5], [0.595, 7.44, 5.5], [-3.634, 7.44, 5.5], [-1.52, 12.542, 5.5], [-5.748, 12.542, 5.5], [-1.52, 4.549, 5.5], [-2.591, 9.149, 6.544], [-6.819, 9.149, 6.544], [1.637, 9.149, 6.544], [-0.477, 10.834, 6.545], [-4.705, 10.834, 6.545], [-0.477, 2.84, 6.545], [-2.584, 11.456, 6.384], [1.644, 3.463, 6.384], [-2.584, 3.463, 6.384], [-0.47, 8.526, 6.384], [-4.698, 8.526, 6.384], [-0.47, 0.533, 6.384], [-1.497, 13.18, 7.592], [2.731, 5.187, 7.592], [-1.497, 5.187, 7.592], [-3.611, 14.796, 7.592], [0.617, 6.803, 7.592], [-3.611, 6.803, 7.592], [-5.718, 7.508, 7.57], [2.738, 7.508, 7.57], [-1.49, 7.508, 7.57], [-3.604, 12.476, 7.57], [0.624, 4.482, 7.57], [-3.604, 4.482, 7.57], [-0.416, 9.174, 8.627], [-4.645, 9.174, 8.627], [-0.416, 1.181, 8.627], [-2.53, 10.809, 8.627], [-6.759, 10.809, 8.627], [-2.53, 2.816, 8.627], [-0.416, 11.488, 8.627], [-4.645, 11.488, 8.627], [-0.416, 3.495, 8.627], [-2.53, 8.496, 8.627], [-6.759, 8.496, 8.627], [1.698, 8.496, 8.627], [-3.56, 13.172, 9.708], [0.667, 5.176, 9.696], [-3.559, 5.172, 9.718], [-7.786, 7.496, 9.717], [0.672, 7.494, 9.692], [-3.562, 7.493, 9.702], [-5.679, 6.816, 9.718], [2.786, 6.821, 9.704], [-1.447, 6.81, 9.695], [-1.442, 12.488, 9.703], [-5.674, 12.493, 9.697], [-1.446, 4.492, 9.706], [-2.479, 9.193, 10.699], [-6.714, 9.193, 10.748], [1.743, 9.189, 10.727], [-0.367, 10.786, 10.724], [-4.598, 10.798, 10.724], [-0.37, 2.794, 10.718], [-2.482, 11.5, 10.747], [1.743, 3.509, 10.74], [-2.484, 3.502, 10.763], [-0.364, 8.483, 10.737], [-4.602, 8.489, 10.75], [-0.37, 0.493, 10.767], [-1.391, 13.156, 11.793], [-5.626, 13.169, 11.782], [-1.385, 5.172, 11.794], [-3.511, 14.824, 11.834], [0.723, 6.814, 11.772], [-3.51, 6.831, 11.788], [-5.635, 7.481, 11.905], [2.834, 7.471, 11.884], [-1.393, 7.468, 11.83], [-3.508, 12.521, 11.87], [0.71, 4.526, 11.858], [-3.516, 4.511, 11.913], [-0.324, 9.114, 12.835], [-4.532, 9.214, 12.8], [-0.35, 1.204, 12.861], [-2.429, 10.775, 12.809], [-6.666, 10.873, 12.82], [-2.449, 2.783, 12.842], [-0.353, 11.415, 12.776], [-4.568, 11.5, 12.766], [-0.35, 3.468, 12.744], [-2.436, 8.545, 12.704], [-6.695, 8.564, 12.826], [1.774, 8.498, 12.777], [-0.501, 10.894, 14.844], [1.414, 13.218, 14.205], [-0.836, 14.98, 14.216], [-4.428, 15.072, 14.642], [-6.785, 16.82, 14.899], [1.654, 16.185, 14.763], [-0.101, 18.909, 14.805], [-2.605, 17.306, 14.895], [-4.887, 19.311, 14.842], [-2.577, 12.976, 14.393], [-2.155, 21.012, 14.543], [-4.451, 22.618, 14.421], [-0.417, 8.165, 16.847], [1.182, 10.817, 16.964], [-1.37, 12.342, 16.934], [-4.051, 13.218, 16.812], [-6.408, 14.757, 16.86], [2.57, 13.423, 16.752], [0.193, 14.805, 16.789], [-2.445, 15.674, 16.955], [-4.819, 17.309, 16.898], [1.489, 17.761, 16.892], [-1.236, 18.541, 17.089], [-3.455, 20.135, 16.97], [-0.896, 10.042, 18.992], [0.514, 12.706, 18.992], [-1.953, 14.038, 18.992], [-4.419, 15.371, 18.992], [-6.886, 16.703, 18.992], [1.923, 15.371, 18.992], [-0.543, 16.703, 18.992], [-3.01, 18.035, 18.992], [-5.476, 19.367, 18.992], [-3.362, 11.374, 18.992], [-1.6, 20.7, 18.992], [-4.067, 22.032, 18.992], [-0.367, 8.043, 21.042], [1.042, 10.708, 21.042], [-1.424, 12.04, 21.042], [-3.891, 13.372, 21.042], [-6.357, 14.704, 21.042], [2.452, 13.372, 21.042], [-0.015, 14.704, 21.042], [-2.481, 16.037, 21.042], [-4.948, 17.369, 21.042], [1.395, 17.369, 21.042], [-1.072, 18.701, 21.042], [-3.538, 20.033, 21.042]]}, "work_of_adhesion_is_capped": "The calculated work to part is larger than the metal's own work of cohesion, so the work of adhesion is the latter. The work to part is the interface's, and a margin of under about 0.1 J/m² doesn't settle which would break first.", "notes_on_the_results": {"warnings": ["The first layer's atoms have moved sideways against one another by 0.9 Å in rms, so that layer has turned or rearranged under the rest of the film, and the results are for that structure. In PET-MAD this placing takes 2.46 J/m² to part, against a median of 2.46 for all 16.", "Relaxed from where they part, the two sides would give 3.00 J/m². The work to part is less, since a side lies lower when it's relaxed as it was first made."]}, "run_times": ["search of a film's placings with PET-MAD (144 atoms): 225 s on 16 vCPUs (AMD EPYC).", "r²SCAN+rVV10 relaxation of a slab, 5 runs (48 to 144 atoms): 66 to 746 s each on 16 vCPUs (AMD EPYC, Intel Xeon)."]}